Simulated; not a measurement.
{"formula": "ZrS2", "space_group": "R-3m", "property": "one free layer's structure and bands, and the energy to peel it off the crystal", "method": {"name": "r²SCAN+rVV10, with HSE06 for the gap that is marked so", "program": "dft", "known_error": "In our tests its exfoliation energies lay within the wide scatter of measurements for three crystals and 35% under the one measurement for a fourth, the gaps of 11 monolayers were on average a fifth narrower than tunnelling spectra give on a substrate (which itself narrows them), and the ionisation energies of three dichalcogenides were within 0.15 eV of the usual values on a substrate, so that with the narrow gaps their affinities came out 0.4 to 0.6 eV too large, while wide-gap BN's ionisation energy was 1.5 eV too small. Those tests were all without HSE06."}, "notes": ["The layer's values leave out spin–orbit coupling.", "The shortest contact between the crystal's layers is S–S.", "The layer was relaxed with about 14 Å of vacuum between its images, keeping its symmetry, and wasn't tested for distortions or unstable vibrations. Its cell is converged to about 0.3% by its stress, with any steps made between relaxations in fixed cells.", "The space group and the ground state are the bulk crystal's, as are the sizes of the errors in the later notes, though their warnings about the method hold for the layer too."], "caution": "Some of these results are doubtful; see the notes after them.", "structure": {"free_layer": {"layer_group_in_its_standard_setting": "p-3m1", "cell": {"a": 3.679, "b": 3.679, "gamma": 120.0}, "columns": ["element", "x", "y", "height_Å"], "atoms": [["Zr", 0.0, 0.0, 0.0], ["S", 0.3333, 0.6667, -1.44], ["S", 0.6667, 0.3333, 1.44]], "relaxed_in": "r²SCAN+rVV10"}, "bulk_crystal": {"cell": {"a": 3.679, "c": 17.975}, "sites": [["Zr", "3a", 0, 0, 0], ["S", "6c", 0, 0, 0.2532]], "relaxed_in": "r²SCAN+rVV10", "starting_structure": "a calculated one from the Alexandria database"}}, "values": {"exfoliation_energy_meV_per_Å2": 15.9, "exfoliation_energy_meV_per_atom": 62, "exfoliation_energy_from_a_better_stacking_meV_per_Å2": 17.9, "layer_band_gap_eV": 1.53, "layer_gap_is_direct": false, "layer_least_direct_gap_eV": 2.02, "layer_valence_top_at": "Γ", "layer_conduction_bottom_at": "M", "layer_band_gap_hse06_eV": 2.03, "layer_ionisation_energy_eV": 6.8, "layer_electron_affinity_eV": 5.26, "layer_magnetic_order": "none", "layer_thickness_between_outermost_nuclei_Å": 2.88, "layer_strain_when_freed_percent": 0.0, "layer_spacing_in_the_crystal_Å": 5.99, "shortest_contact_between_layers_Å": 3.77}, "ground_state": {"method": "r²SCAN+rVV10", "program": "dft", "energy_above_hull_meV_per_atom": 8, "magnetic_order": "none"}, "notes_on_the_results": {"notes": ["By an estimate from runs of rigid layers, the crystal would gain 2.0 meV/Å² by sliding its layers to another stacking.", "Where the edges lie is less sure than the gap, since other valleys may come close.", "In HSE06, by the DFT code, at the same positions and without spin–orbit coupling, the layer's gap is 2.03 eV, indirect by 0.57 eV. The crystal's gap in HSE06 is 1.59 eV.", "The remaining notes are on the crystal's structure and ground state.", "The crystal lies 8 meV per atom above another structure of this formula, in space group P-3m1.", "At its size, the gap in r²SCAN+rVV10 is typically 20 to 40% too narrow, by our tests, and can be under half the real one."]}, "run_times": {"this_property": ["r²SCAN+rVV10 single point, 6 runs (3 atoms): from 3 s to 5 s (both of those: 180 k-points) on 4 vCPUs (AMD EPYC), summing to 26 s.", "r²SCAN+rVV10 relaxation in a fixed cell (3 atoms, 36 k-points, cell with vacuum, 2 steps): 5 s on 4 vCPUs (AMD EPYC).", "r²SCAN+rVV10 single point with band energies, 2 runs (3 atoms, 36 k-points, cell with vacuum): 5 s (bands at 8 k-points) and 8 s (bands at 38 k-points) on 4 vCPUs (AMD EPYC).", "HSE06 single point with band energies, 2 runs (3 atoms, bands at 2 k-points): 10 s (72 k-points, cell with vacuum) and 11 s (256 k-points) on 16 vCPUs (AMD EPYC).", "Together these used 8.5 vCPU-minutes."]}}